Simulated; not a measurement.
{"formula": "Ba2Cu2Cd2S5", "space_group": "C2/m", "property": "point defect", "of": {"defect": "S vacancy", "site": ["S", "2a", 0, 0, 0]}, "method": {"name": "DD-RSH-CAM supercell at one k-point, with the atoms held where r²SCAN left them after a search in PBEsol, and corrected for its size", "program": "VASP 6.6.1, with our DFT code for the band gap and the permittivities, our DFT code for the step to the valence-band top, and pydefect 0.10.1 for the correction", "known_error": "Seven anion vacancies' levels were 0.2 eV from measured ones on average. Any check of this hybrid's levels against measurement, here or in the notes, used r²SCAN's step from the supercell's highest filled level to the valence-band top. None was repeated with the hybrid's own step, which is used here. That step is calculated in our DFT code, and is taken to be the same in VASP."}, "notes": ["Only the nearest neighbours are listed, so longer bonds may be left out.", "The remaining notes are on the crystal's structure and ground state.", "r²SCAN puts Cu's and Ag's filled d levels too high, so such a compound's gap is typically 0.6 to 1.1 eV too narrow, and can close."], "caution": "Some of these results are doubtful; see the notes after them.", "values": {"host_band_gap_eV": 2.76, "stable_charges": null, "transition_levels": [{"charges": "+2/0", "above_valence_band_eV": 1.4, "below_conduction_band_eV": 1.37}, {"charges": "0/-1", "above_valence_band_eV": null, "below_conduction_band_eV": null}, {"charges": "-1/-2", "above_valence_band_eV": null, "below_conduction_band_eV": null}]}, "structure": {"cell": {"a": 14.717, "b": 4.102, "c": 9.204, "beta": 113.58}, "sites": [["Ba", "4i", 0.3298, 0, 0.8038], ["Cu", "4i", 0.3759, 0, 0.4533], ["Cd", "4i", 0.0503, 0, 0.7572], ["S", "2a", 0, 0, 0], ["S", "4i", 0.1285, 0, 0.4409], ["S", "4i", 0.3369, 0, 0.1852]], "relaxed_in": "r²SCAN", "starting_structure": "a calculated one from the Open Quantum Materials Database"}, "ground_state": {"method": "r²SCAN", "program": "our DFT code", "energy_above_hull_meV_per_atom": 9, "magnetic_order": "none"}, "notes_on_the_results": {"notes": ["Charges from +2 to −2 were calculated, in a supercell of 55 atoms whose images lie 10.1 Å apart. There, at one mean-value k-point, away from Γ, VASP relaxed 13 defect structures with PBEsol, and then, with r²SCAN, the best at each charge that the defect held. A relaxation stops, often at its first step in the second functional, once it is predicted to gain under 4 meV more in the first or 8 meV in the second, and that gain is counted. One that runs out of steps may have up to 50 meV left. The size correction (after Kumagai and Oba) uses a static permittivity of 11.6 to 19.9 by axis. Of three sites it is on the one that is lowest at a charge of +2, by 0.75 and 0.89 eV in PBEsol. Its other charges were started only there, and on another site its levels may differ.", "VASP then ran DD-RSH-CAM on five of the defect's structures and on the perfect cell, with the atoms held. Those are the states that were stable in r²SCAN or might become so, and the hybrid hasn't tested any other charge. The valence-band top is the perfect cell's highest level, moved by DD-RSH-CAM's own step from its k-point to the true top, and the gap of 2.8 eV is DD-RSH-CAM's by our DFT code. The step from the perfect cell's highest filled level to the valence-band top is 0.33 eV, by two DD-RSH-CAM runs in our DFT code on r²SCAN's structures: the perfect supercell at its one k-point, and the crystal's own cell on a k-mesh. Having only one k-point shifts that level, usually downwards through the exact exchange, and counting the step from it cancels that error. DD-RSH-CAM's share of exact exchange falls from 100% at short range to 16% at long range, which is the inverse of the crystal's electronic permittivity, and is half way between at 0.4 Å. In our tests DD-RSH-CAM gives Cu₂O its measured gap, but makes those of CuCl, CuBr and CuI 0.5 to 0.8 eV too wide.", "The level (+2/0) lies 1.40 eV above the valence-band top and 1.37 eV below the conduction-band bottom. It takes more than one electron at once (negative U), and there the charge +1 lies 0.30 eV higher.", "At a charge of +2, its 2 nearest Cd (at first 2.62 Å away) move about 0.7 Å outwards, and its 4 nearest Ba (at first 3.18 Å away) move about 0.15 Å outwards. At a charge of 0, one Cd atom nearby moves 1.0 Å towards the site, and then has 3 S at 2.65 to 2.70 Å, while one other Cd atom moves 1.0 Å towards the site. At a charge of −1, with one unpaired electron and 47% of the atoms' spin on two Cd, its 2 nearest Cd (at first 2.62 Å away) move about 0.9 Å inwards, and its 4 nearest Ba (at first 3.18 Å away) move about 0.05 Å outwards. At a charge of −2, its 2 nearest Cd (at first 2.62 Å away) move about 0.8 Å inwards, and its 4 nearest Ba (at first 3.18 Å away) move by under 0.05 Å on average.", "The study in r²SCAN has these doubts, which the hybrid hasn't tested. A separate search, for the crystal's doping limits, found this defect lower, with a formation energy at the valence-band top of 4.12 eV at a charge of −1, 5.83 eV at −2 and 8.39 eV at −3, though perhaps on another site. So a stable charge or a level may be missing or wrong here.", "The charge −1 is stable by only 0.07 eV, which is within this method's error, so it may not be stable at all.", "At some charges this defect may have a lower structure than the one that is described here, on this site or another. So the values that this is likeliest to change aren't given, and the others are for the structures that were found."]}, "run_times": {"this_property": ["Our DFT code, r²SCAN DFPT permittivity and Born charges with their ground state (11 atoms, 108 k-points, further k-points of its own for the field's response): 46 s on 16 vCPUs (AMD EPYC).", "Our DFT code, RPA@r²SCAN dielectric matrix at one q-point with its ground state (11 atoms, 3 k-points, 1,062 empty bands, 150 eV screening cutoff): 28 s on 16 vCPUs (Intel Xeon).", "Our DFT code, DD-RSH-CAM single point (11 atoms, 60 k-points): 1.9 min on 16 vCPUs (Intel Xeon).", "Our DFT code, DD-RSH-CAM's screened stand-in single point with band energies (11 atoms, 60 k-points, bands at 5 k-points): 4.4 min on 16 vCPUs (Intel Xeon).", "Our DFT code, r²SCAN single point (11 atoms, 36 k-points): 12 s on 4 vCPUs (Intel Xeon).", "Our DFT code, HSE06 single point with band energies (11 atoms, 60 k-points, bands at 5 k-points): 3.1 min on 16 vCPUs (Intel Xeon).", "Our DFT code, r²SCAN single point with band energies (11 atoms, 108 k-points, bands at 4 k-points): 21 s on 4 vCPUs (Intel Xeon).", "Our DFT code, r²SCAN DFPT Γ-point phonons, permittivity and Born charges with their ground state (11 atoms, 108 k-points, further k-points of its own for the field's response): 80 s on 16 vCPUs (AMD EPYC).", "pydefect, finite-size charge corrections, 19 runs: 2 to 3 s each on 4 vCPUs, summing to 43 s.", "Our DFT code, DD-RSH-CAM single point of the perfect supercell for the step to the valence-band top (55 atoms, 1 k-point): 61 s on 16 vCPUs (Intel Xeon).", "Our DFT code, DD-RSH-CAM single point with band edges for the step to the valence-band top (11 atoms, 84 k-points): 62 s on 16 vCPUs (Intel Xeon).", "Its runs, timed or not, include those on the perfect crystal, and the semilocal search for the defect's structures."]}}